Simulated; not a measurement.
{"formula": "SrMg11Ni", "space_group": "C2/m", "property": "Bader charges", "method": {"name": "r²SCAN, with Bader's analysis of the density", "program": "our DFT code", "known_error": "In our tests on over 100 crystals, our DFT code's and VASP's mean charges of an element differed by 0.01 e in the median, and by about 0.3 e at most, in perchlorates, where our DFT code's match a calculation with all the electrons."}, "notes": ["A Bader charge is not an oxidation state: in a salt it's usually smaller, and in an alloy it also counts how the atoms share the space.", "Our own script averages the atoms' charges, and gives any maximum of the density on a bond between two like atoms of a non-metal or metalloid to those atoms.", "Electrons between the atoms, as in an electride, count as an atom's unless the density has a maximum there."], "caution": "Some of these results are doubtful; see the notes after them.", "structure": {"cell": {"a": 5.709, "b": 14.452, "c": 7.725, "beta": 109.89}, "sites": [["Sr", "2a", 0, 0, 0], ["Mg", "2c", 0, 0, 0.5], ["Mg", "4e", 0.25, 0.25, 0], ["Mg", "8j", 0.0953, 0.3955, 0.2315], ["Mg", "8j", 0.188, 0.1705, 0.3632], ["Ni", "2d", 0, 0.5, 0.5]], "relaxed_in": "r²SCAN", "starting_structure": "a calculated one from the Alexandria database"}, "values": {"mean_charges_e": {"Sr": 1.25, "Mg": null, "Ni": -5.72}, "mean_basin_volumes_Å3": {"Sr": 22.3, "Mg": 16.3, "Ni": 68.9}, "electrons_outside_the_atoms_per_formula_unit": null}, "ground_state": {"method": "r²SCAN", "program": "our DFT code", "energy_above_hull_meV_per_atom": 44, "magnetic_order": "none"}, "notes_on_the_results": {"notes": ["The density has maxima away from the nuclei, whose 2.83 electrons per formula unit belong to no atom.", "Some are so faint that a small change of the density could remove them. Mg has +0.66 e with them and about +0.41 without, so its charge is not settled.", "The basins leave out 10% of the cell, where the density is under 0.001 electrons per bohr³ or belongs to no atom."]}, "run_times": {"this_property": ["Our DFT code, r²SCAN single point with Bader charges (13 atoms, 375 k-points): 47 s on 16 vCPUs (AMD EPYC)."]}}